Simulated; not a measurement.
{"formula": "Sr8CaP6", "space_group": "R-3", "property": "band gap", "method": {"name": "HSE06, without phonons or spin–orbit coupling, but for the values that name the coupling", "program": "dft", "known_error": "In our tests on 150 semiconductors to which it gave 1 to 4 eV, HSE06 missed the measured gap by 0.3 eV on average, and was up to about 1 eV too narrow in ionic ones."}, "notes": ["HSE06's band edges were sought on its k-mesh, at points where the ground state's bands lie at or near their edges, and where its own levels pointed to a narrower gap. So a place that symmetry doesn't fix is usually taken from those bands, and is only rough.", "Coordinates of k are in the reciprocal axes of the conventional cell."], "values": {"band_gap_eV": 1.23, "gap_type": "indirect", "valence_top_at": "Γ", "conduction_bottom_at": "near k = (0, 0, 1)", "least_direct_gap_eV": 1.7, "least_direct_gap_at": "Γ", "band_gap_with_spin_orbit_eV": 1.23}, "structure": {"cell": {"a": 8.812, "c": 19.887}, "sites": [["Sr", "6c", 0, 0, 0.3335], ["Sr", "18f", 0.0004, 0.3334, 0.8959], ["Ca", "3a", 0, 0, 0], ["P", "18f", 0.0004, 0.3302, 0.0717]], "relaxed_in": "r²SCAN+rVV10", "starting_structure": "a calculated one from the Alexandria database"}, "ground_state": {"method": "r²SCAN+rVV10", "program": "dft", "energy_above_hull_meV_per_atom": 37, "band_gap_eV": 0.88, "magnetic_order": "none"}, "notes_on_the_results": {"notes": ["Spin–orbit coupling doesn't change the gap in r²SCAN on this structure, and so is taken not to change HSE06's."]}, "run_times": {"this_property": ["HSE06 single point with band energies (15 atoms, 50 k-points, bands at 4 k-points): 40 s on 16 vCPUs (AMD EPYC).", "r²SCAN single point, 2 runs (15 atoms): 8 s (3×3×3 k-mesh) and 21 s (98 k-points) on 4 vCPUs (AMD EPYC).", "r²SCAN single point with band energies (15 atoms, 3×3×3 k-mesh, bands at 44 k-points): 10 s on 16 vCPUs (AMD EPYC).", "r²SCAN single point with band energies, 3 runs (15 atoms, 3×3×3 k-mesh): from 12 s to 16 s (both of those: bands at 15 k-points) on 4 vCPUs (AMD EPYC), summing to 41 s.", "r²SCAN+SOC single point with band energies (15 atoms, 3×3×3 k-mesh, with a search for the band edges over many further k-points): 12 s on 16 vCPUs (AMD EPYC).", "Together these used 21 vCPU-minutes.", "Of these, the runs added for a study of the band edges with spin–orbit coupling (methods run: r²SCAN, r²SCAN+SOC) used 11 vCPU-minutes.", "A calculation may also rest on runs that weren't added for it."]}}